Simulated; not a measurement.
{"material": "Al(001) on Ti-ended Ti₂AlN(0001) (211 MAX structure)", "family": "metal films on ceramics with which they would react", "design": {"metal": "Al(001)", "substrate": "Ti2AlN(0001):Ti"}, "interface": "Al(001) on Ti-ended Ti₂AlN(0001) (211 MAX structure)", "metal_structure": "fcc", "model": "A clean film on a clean face, at 0 K. It is strained to a common cell with at least six of its atoms to a layer, and never to a smaller one or a multiple of that, even where the two lattices match, so it usually meets the face at many different sites. The work of adhesion is the work to part them, or twice the metal's surface energy if that is less. The contact angle follows from it by the Young–Dupré equation.", "method": "r²SCAN+rVV10 with PAW at 450 eV, in the DFT code. The learned potential PET-MAD searched for the face's reconstruction and the film's placing, and DFT relaxed the lowest that it found, with the ceramic's lower half held and the film's outer layers rigid. There is no dipole correction. Each material's crystal and surface energy, and an insulator's band edges, were calculated once beforehand, and aren't among this design's timed runs.", "check_against_measurements": {"summary": "This method failed its check. On 45 pairs that would react, changes in the work of adhesion were 1.3 J/m² from those of liquid drops, mostly read at second hand, where 0.45 was allowed and predicting none gives 0.94. Under half of the large changes had the right sign. The drops' works were divided by 0.78, for temperature. A real drop lies on the products of its reaction, while this film lies on the unreacted crystal. The angle was not scored, and the height and any barrier are unchecked.", "properties": {}}, "warnings": ["This face's ending names its highest atoms, or an ionic crystal's highest cation, which needn't make up its whole outer plane."], "caution": "Some of these results are doubtful; see the notes after them.", "work_of_adhesion_J_per_m2": 2.39, "work_to_part_J_per_m2": 4.12, "work_to_part_before_sides_relax_J_per_m2": 4.35, "work_to_part_by_PET_MAD_J_per_m2": 3.96, "given_back_as_sides_relax_J_per_m2": {"film": 0.21, "ceramic": 0.02}, "contact_angle_degrees": 0, "metal_surface_energy_J_per_m2": 1.2, "ceramic_surface_energy_mean_of_both_faces_J_per_m2": 2.55, "first_layer_above_highest_ceramic_atom_angstrom": 2.18, "first_layer_to_nearest_ceramic_atom": {"Al–Al": {"least_angstrom": 6.92, "mean_angstrom": 6.98, "film_atoms": 11, "film_atoms_near_the_least": 11, "near_means_within_angstrom": 0.35}, "Al–Ti": {"least_angstrom": 2.74, "mean_angstrom": 2.76, "film_atoms": 11, "film_atoms_near_the_least": 11, "near_means_within_angstrom": 0.35}, "Al–N": {"least_angstrom": 3.7, "mean_angstrom": 3.76, "film_atoms": 11, "film_atoms_near_the_least": 11, "near_means_within_angstrom": 0.35}}, "in_the_top_angstrom_of_a_cell_of_the_bare_face": "1 Ti", "area_angstrom2": 91.7, "film_principal_strains": [0.0532, -0.005], "angle_as_laid_between_film_shortest_in_plane_bond_and_face_shortest_repeat_degrees": 13.9, "k_mesh": [3, 3, 1], "crystals": ["Ti₂AlN is indexed in P63/mmc, with a = 2.971 Å, c = 13.601 Å, as DFT relaxed it. It started from the Materials Project's entry mp-4978, which PET-MAD relaxed first."], "structure_relaxed_by_PET_MAD": {"cell_angstrom": [[-8.913, 0.0, 0.0], [2.971, -10.292, 0.0], [0.0, 0.0, 30.824]], "elements": ["Al", "Al", "Al", "Al", "Al", "Al", "Al", "Al", "Al", "Al", "Al", "Al", "Ti", "Ti", "Ti", "Ti", "Ti", "Ti", "Ti", "Ti", "Ti", "Ti", "Ti", "Ti", "N", "N", "N", "N", "N", "N", "N", "N", "N", "N", "N", "N", "Ti", "Ti", "Ti", "Ti", "Ti", "Ti", "Ti", "Ti", "Ti", "Ti", "Ti", "Ti", "Al", "Al", "Al", "Al", "Al", "Al", "Al", "Al", "Al", "Al", "Al", "Al", "Ti", "Ti", "Ti", "Ti", "Ti", "Ti", "Ti", "Ti", "Ti", "Ti", "Ti", "Ti", "N", "N", "N", "N", "N", "N", "N", "N", "N", "N", "N", "N", "Ti", "Ti", "Ti", "Ti", "Ti", "Ti", "Ti", "Ti", "Ti", "Ti", "Ti", "Ti", "Al", "Al", "Al", "Al", "Al", "Al", "Al", "Al", "Al", "Al", "Al", "Al", "Al", "Al", "Al", "Al", "Al", "Al", "Al", "Al", "Al", "Al", "Al", "Al", "Al", "Al", "Al", "Al", "Al", "Al", "Al", "Al", "Al", "Al", "Al", "Al", "Al", "Al", "Al", "Al", "Al", "Al", "Al", "Al"], "positions_angstrom": [[-4.456, -6.004, 5.5], [-5.942, -3.431, 5.5], [-7.427, -0.858, 5.5], [-1.485, -6.004, 5.5], [-2.971, -3.431, 5.5], [-4.456, -0.858, 5.5], [-2.971, -8.576, 5.5], [1.486, -6.004, 5.5], [0.0, -3.431, 5.5], [-1.485, -0.858, 5.5], [0.0, -8.576, 5.5], [-5.942, -8.576, 5.5], [-2.971, -6.861, 7.725], [-4.456, -4.288, 7.725], [-5.942, -1.715, 7.725], [0.0, -6.861, 7.725], [-1.485, -4.288, 7.725], [-2.971, -1.715, 7.725], [-1.485, -9.434, 7.725], [-5.942, -6.861, 7.725], [-7.427, -4.288, 7.725], [0.0, -1.715, 7.725], [1.486, -9.434, 7.725], [-4.456, -9.434, 7.725], [-4.456, -7.719, 8.906], [-5.942, -5.146, 8.906], [-7.427, -2.573, 8.906], [-1.485, -7.719, 8.906], [-2.971, -5.146, 8.906], [-4.456, -2.573, 8.906], [-5.942, -0.0, 8.906], [1.486, -7.719, 8.906], [0.0, -5.146, 8.906], [-1.485, -2.573, 8.906], [-2.971, -0.0, 8.906], [0.0, -0.0, 8.906], [-4.456, -6.003, 10.068], [-5.942, -3.43, 10.068], [-7.427, -0.858, 10.068], [-1.485, -6.003, 10.068], [-2.971, -3.43, 10.068], [-4.456, -0.858, 10.068], [-2.971, -8.576, 10.068], [1.486, -6.003, 10.068], [0.0, -3.43, 10.068], [-1.486, -0.858, 10.068], [0.0, -8.576, 10.068], [-5.942, -8.576, 10.068], [-2.972, -6.863, 12.298], [-4.456, -4.287, 12.298], [-5.942, -1.711, 12.299], [-0.0, -6.862, 12.296], [-1.486, -4.286, 12.295], [-2.968, -1.71, 12.298], [-1.486, -9.431, 12.298], [-5.94, -6.864, 12.298], [-7.425, -4.285, 12.296], [-0.001, -1.709, 12.298], [1.487, -9.433, 12.3], [-4.458, -9.431, 12.299], [-4.454, -6.013, 14.529], [-5.938, -3.43, 14.535], [-7.434, -0.852, 14.534], [-1.488, -6.006, 14.526], [-2.967, -3.428, 14.524], [-4.452, -0.853, 14.531], [-2.974, -8.583, 14.539], [1.489, -6.012, 14.522], [-0.002, -3.426, 14.522], [-1.483, -0.856, 14.537], [-0.002, -8.581, 14.532], [-5.94, -8.582, 14.539], [-4.458, -7.729, 15.708], [-5.939, -5.152, 15.685], [-7.436, -2.567, 15.682], [-1.492, -7.721, 15.696], [-2.976, -5.146, 15.698], [-4.448, -2.563, 15.689], [-5.947, -0.005, 15.709], [1.485, -7.722, 15.698], [0.007, -5.145, 15.687], [-1.482, -2.571, 15.696], [-2.972, 0.005, 15.706], [-0.003, -0.002, 15.713], [-2.977, -6.866, 16.884], [-4.443, -4.279, 16.84], [-5.951, -1.707, 16.842], [-0.007, -6.864, 16.86], [-1.48, -4.291, 16.862], [-2.968, -1.716, 16.878], [-1.494, -9.431, 16.886], [-5.937, -6.851, 16.878], [-7.433, -4.287, 16.834], [0.008, -1.724, 16.893], [1.486, -9.432, 16.884], [-4.464, -9.444, 16.908], [-5.87, -13.808, 19.062], [-7.457, -5.972, 18.995], [-5.985, -8.487, 19.105], [-7.371, -11.099, 19.104], [-8.833, -13.7, 19.044], [-7.444, -16.35, 19.048], [-8.991, -8.541, 19.044], [-10.401, -11.235, 19.031], [-1.541, -16.17, 19.056], [-11.936, -8.587, 19.136], [-4.398, -11.306, 19.143], [-3.42, -13.389, 21.22], [-4.101, -16.265, 21.516], [-4.358, -7.04, 21.406], [-5.174, -9.751, 21.353], [-6.083, -12.427, 21.347], [-6.838, -15.223, 21.372], [-7.84, -8.88, 21.385], [-8.826, -11.699, 21.325], [-9.687, -14.51, 21.377], [-10.515, -7.809, 21.345], [-11.45, -10.608, 21.38], [-5.086, -14.405, 23.329], [-8.867, -6.92, 23.329], [-6.166, -7.856, 23.329], [-6.977, -10.662, 23.329], [-7.787, -13.469, 23.329], [-8.597, -16.276, 23.329], [-9.678, -9.727, 23.329], [-10.488, -12.534, 23.329], [-2.385, -15.34, 23.329], [-12.378, -8.791, 23.329], [-4.276, -11.598, 23.329], [-3.331, -13.469, 25.324], [-4.141, -16.276, 25.324], [-4.411, -6.92, 25.324], [-5.221, -9.727, 25.324], [-6.031, -12.534, 25.324], [-6.842, -15.34, 25.324], [-7.922, -8.791, 25.324], [-8.732, -11.598, 25.324], [-9.542, -14.405, 25.324], [-10.623, -7.856, 25.324], [-11.433, -10.662, 25.324]]}, "structure_relaxed_by_DFT": {"cell_angstrom": [[-8.913, 0.0, 0.0], [2.971, -10.292, 0.0], [0.0, 0.0, 30.824]], "elements": ["Al", "Al", "Al", "Al", "Al", "Al", "Al", "Al", "Al", "Al", "Al", "Al", "Ti", "Ti", "Ti", "Ti", "Ti", "Ti", "Ti", "Ti", "Ti", "Ti", "Ti", "Ti", "N", "N", "N", "N", "N", "N", "N", "N", "N", "N", "N", "N", "Ti", "Ti", "Ti", "Ti", "Ti", "Ti", "Ti", "Ti", "Ti", "Ti", "Ti", "Ti", "Al", "Al", "Al", "Al", "Al", "Al", "Al", "Al", "Al", "Al", "Al", "Al", "Ti", "Ti", "Ti", "Ti", "Ti", "Ti", "Ti", "Ti", "Ti", "Ti", "Ti", "Ti", "N", "N", "N", "N", "N", "N", "N", "N", "N", "N", "N", "N", "Ti", "Ti", "Ti", "Ti", "Ti", "Ti", "Ti", "Ti", "Ti", "Ti", "Ti", "Ti", "Al", "Al", "Al", "Al", "Al", "Al", "Al", "Al", "Al", "Al", "Al", "Al", "Al", "Al", "Al", "Al", "Al", "Al", "Al", "Al", "Al", "Al", "Al", "Al", "Al", "Al", "Al", "Al", "Al", "Al", "Al", "Al", "Al", "Al", "Al", "Al", "Al", "Al", "Al", "Al", "Al", "Al", "Al", "Al"], "positions_angstrom": [[-4.456, -6.004, 5.5], [-5.942, -3.431, 5.5], [-7.427, -0.858, 5.5], [-1.485, -6.004, 5.5], [-2.971, -3.431, 5.5], [-4.456, -0.858, 5.5], [-2.971, -8.576, 5.5], [1.486, -6.004, 5.5], [0.0, -3.431, 5.5], [-1.485, -0.858, 5.5], [0.0, -8.576, 5.5], [-5.942, -8.576, 5.5], [-2.971, -6.861, 7.725], [-4.456, -4.288, 7.725], [-5.942, -1.715, 7.725], [0.0, -6.861, 7.725], [-1.485, -4.288, 7.725], [-2.971, -1.715, 7.725], [-1.485, -9.434, 7.725], [-5.942, -6.861, 7.725], [-7.427, -4.288, 7.725], [0.0, -1.715, 7.725], [1.486, -9.434, 7.725], [-4.456, -9.434, 7.725], [-4.456, -7.719, 8.906], [-5.942, -5.146, 8.906], [-7.427, -2.573, 8.906], [-1.485, -7.719, 8.906], [-2.971, -5.146, 8.906], [-4.456, -2.573, 8.906], [-5.942, -0.0, 8.906], [1.486, -7.719, 8.906], [0.0, -5.146, 8.906], [-1.485, -2.573, 8.906], [-2.971, -0.0, 8.906], [0.0, -0.0, 8.906], [-4.456, -6.003, 10.068], [-5.942, -3.43, 10.068], [-7.427, -0.858, 10.068], [-1.485, -6.003, 10.068], [-2.971, -3.43, 10.068], [-4.456, -0.858, 10.068], [-2.971, -8.576, 10.068], [1.486, -6.003, 10.068], [0.0, -3.43, 10.068], [-1.486, -0.858, 10.068], [0.0, -8.576, 10.068], [-5.942, -8.576, 10.068], [-2.97, -6.864, 12.299], [-4.456, -4.287, 12.298], [-5.944, -1.709, 12.3], [-0.002, -6.858, 12.298], [-1.484, -4.283, 12.297], [-2.969, -1.709, 12.301], [-1.488, -9.43, 12.299], [-5.941, -6.862, 12.299], [-7.427, -4.284, 12.297], [-0.001, -1.709, 12.301], [1.488, -9.432, 12.301], [-4.458, -9.431, 12.301], [-4.456, -6.003, 14.533], [-5.941, -3.42, 14.532], [-7.43, -0.849, 14.543], [-1.488, -5.996, 14.528], [-2.967, -3.421, 14.532], [-4.457, -0.848, 14.538], [-2.977, -8.575, 14.539], [1.487, -5.998, 14.528], [0.001, -3.42, 14.533], [-1.481, -0.849, 14.546], [-0.003, -8.571, 14.532], [-5.941, -8.574, 14.545], [-4.461, -7.718, 15.711], [-5.939, -5.142, 15.691], [-7.428, -2.562, 15.7], [-1.493, -7.712, 15.694], [-2.979, -5.137, 15.706], [-4.45, -2.558, 15.695], [-5.948, -0.003, 15.721], [1.485, -7.712, 15.698], [0.009, -5.135, 15.702], [-1.48, -2.565, 15.705], [-2.971, 0.011, 15.705], [-0.001, 0.006, 15.721], [-2.979, -6.863, 16.876], [-4.448, -4.275, 16.836], [-5.938, -1.706, 16.859], [-0.009, -6.863, 16.854], [-1.484, -4.287, 16.866], [-2.969, -1.706, 16.87], [-1.493, -9.417, 16.872], [-5.945, -6.844, 16.88], [-7.426, -4.281, 16.842], [0.012, -1.715, 16.892], [1.482, -9.424, 16.88], [-4.465, -9.43, 16.905], [-5.887, -13.783, 19.078], [-7.491, -5.978, 19.014], [-5.973, -8.471, 19.13], [-7.334, -11.081, 19.13], [-8.844, -13.656, 19.059], [-7.466, -16.36, 19.057], [-8.999, -8.527, 19.052], [-10.346, -11.128, 19.049], [-1.535, -16.168, 19.065], [-11.958, -8.567, 19.153], [-4.402, -11.279, 19.172], [-3.439, -13.446, 21.224], [-4.095, -16.29, 21.528], [-4.372, -7.046, 21.413], [-5.194, -9.76, 21.374], [-6.072, -12.449, 21.361], [-6.812, -15.245, 21.374], [-7.839, -8.87, 21.39], [-8.804, -11.694, 21.33], [-9.655, -14.515, 21.382], [-10.526, -7.843, 21.373], [-11.471, -10.672, 21.406], [-5.086, -14.414, 23.333], [-8.867, -6.929, 23.333], [-6.166, -7.865, 23.333], [-6.977, -10.672, 23.333], [-7.787, -13.479, 23.333], [-8.597, -16.285, 23.333], [-9.678, -9.736, 23.333], [-10.488, -12.543, 23.333], [-2.385, -15.35, 23.333], [-12.378, -8.801, 23.333], [-4.276, -11.607, 23.333], [-3.331, -13.479, 25.328], [-4.141, -16.285, 25.328], [-4.411, -6.929, 25.328], [-5.221, -9.736, 25.328], [-6.031, -12.543, 25.328], [-6.842, -15.35, 25.328], [-7.922, -8.801, 25.328], [-8.732, -11.607, 25.328], [-9.542, -14.414, 25.328], [-10.623, -7.865, 25.328], [-11.433, -10.672, 25.328]]}, "work_of_adhesion_is_capped": "The calculated work to part is larger than the metal's own work of cohesion, so the work of adhesion is the latter. The work to part is the interface's, and a margin of under about 0.1 J/m² doesn't settle which would break first.", "notes_on_the_results": {"warnings": ["The first layer's atoms have moved sideways against one another by 1.0 Å in rms, so that layer has turned or rearranged under the rest of the film, and the results are for that structure. In PET-MAD this placing takes 3.96 J/m² to part, against a median of 3.96 for all 16.", "Relaxed from where they part, the two sides would give 4.20 J/m². The work to part is less, since a side lies lower when it's relaxed as it was first made.", "By PET-MAD's energies of known phases, these two would react, by 0.16 eV an atom. This is their contact before any new phase has grown."]}, "run_times": ["search of a film's placings with PET-MAD (140 atoms): 178 s on 16 vCPUs (AMD EPYC).", "r²SCAN+rVV10 relaxation of a slab, 5 runs (44 to 140 atoms): 21 to 328 s each on 16 vCPUs (AMD EPYC, Intel Xeon)."]}